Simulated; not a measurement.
{"formula": "Cs3NbF7", "space_group": "Cm", "property": "a calculation that gave no result", "of": {"calculation": "magnetocrystalline anisotropy", "settings": {"functional": "r2SCAN", "self-consistent": false}}, "method": {"name": "magnetocrystalline anisotropy, for the crystal as relaxed in r²SCAN", "program": "dft"}, "notes": ["The remaining notes are on the crystal's structure and ground state.", "r²SCAN can choose the wrong magnetic order, or give one to a crystal that really has none."], "caution": "The crystal's structure or ground state is in some doubt; see the notes after the results.", "structure": {"cell": {"a": 9.135, "b": 8.948, "c": 7.25, "beta": 123.81}, "sites": [["Cs", "2a", 0, 0, 0], ["Cs", "4b", 0.0054, 0.2615, 0.4962], ["Nb", "2a", 0.4594, 0, 0.9631], ["F", "2a", 0.186, 0, 0.7612], ["F", "2a", 0.3703, 0, 0.1662], ["F", "2a", 0.618, 0, 0.8471], ["F", "4b", 0.1341, 0.3489, 0.1885], ["F", "4b", 0.3879, 0.201, 0.7953]], "relaxed_in": "r²SCAN", "starting_structure": "a calculated one from the Alexandria database"}, "ground_state": {"method": "r²SCAN", "program": "dft", "energy_above_hull_meV_per_atom": 27, "magnetic_order": "ferromagnetic", "kind_of_order_is_decided_in_this_method": false}, "notes_on_the_results": {"notes": ["The anisotropy is not settled, since second variation couldn't be solved, and self-consistent runs alone aren't made for an order of so low a symmetry. The finest k-mesh has 60 points, with a smearing of 0.05 eV.", "The remaining notes are on the crystal's structure and ground state.", "The magnetic order is undecided, since the lowest states are too close to rank with confidence.", "Without a U, the gap in r²SCAN of a compound with moments on an open d shell can be several times too narrow."]}, "run_times": {"this_calculation": ["r²SCAN single point with force-theorem magnetic anisotropy, stopped by an error (11 atoms, 60 k-points, spin-polarised): 56 s on 16 vCPUs (Intel Xeon).", "r²SCAN single point (11 atoms, 60 k-points, spin-polarised): 43 s on 4 vCPUs (Intel Xeon).", "pymatgen, Ewald sums of magnetic dipoles: 1 s on 4 vCPUs (Intel Xeon).", "Together these used 18 vCPU-minutes."]}}